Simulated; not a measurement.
{"formula": "Ca3MgRh", "space_group": "C2/m", "property": "relaxed structure and formation energy", "method": {"name": "r²SCAN", "program": "dft", "known_error": "On alloys and other crystals with few anions or none in our tests, it missed measured formation enthalpies by 0.05 eV per atom and volumes by 1.5% on average. Its competing phases and elements may have used any of our builds. Put on one zero, their energies agreed within 0.13 meV per atom in nine of ten, but about one magnetic run in fifty ended in another state."}, "notes": ["A learned potential took the relaxation's first steps, and DFT finished it. No distortion of lower symmetry was looked for, except any that an order of spins or orbitals brings, so the crystal may be unstable against one.", "The hull is built from a list of measured and predicted phases of these elements, in the same method. Most of those were relaxed by a learned potential and then loosely by DFT, which in a few left the potential's cell as it was.", "In our tests the cohesive energies of 22 transition metals missed by 0.4 eV per atom on average, and a compound carries its elements' errors in proportion.", "The states at the Fermi level are averaged over about 0.1 eV.", "A label such as Ca1 counts that element's sites, in the structure's order.", "The formation energy is relative to fcc Ca, hcp Mg and fcc Rh.", "Our list of phases has no other structure of this formula, so none was compared."], "values": {"formation_energy_eV_per_atom": -0.206, "energy_above_hull_meV_per_atom": 77, "cohesive_energy_eV_per_atom": 2.89, "band_gap_eV": 0.0, "states_at_fermi_level_per_eV_per_atom": 0.56, "unenhanced_sommerfeld_coefficient_mJ_per_K2_per_mol_of_atoms": 1.32, "density_g_per_cm3": 2.85, "volume_Å3_per_atom": 28.88, "magnetic_order": "none", "dimensions_of_bonding": 3, "is_polar": false, "nearest_neighbours_Å": {"Mg–Rh": 2.64, "Ca–Rh": 2.87}, "neighbours": {"Ca1": "3 Rh (1 at 3.01 and 2 at 3.04 Å), 8 Ca at 3.21 to 4.05 Å and 2 Mg at 3.27 Å", "Ca2": "1 Rh at 2.87 Å, 3 Mg (2 at 3.44 and 1 at 3.48 Å) and 2 Ca at 3.58 Å", "Ca3": "3 Rh (1 at 2.89 and 2 at 3.06 Å), 5 Ca (1 at 3.21, 2 at 3.52 and 2 at 3.58 Å) and 1 Mg at 3.51 Å", "Mg": "1 Rh at 2.64 Å, 1 Mg at 3.00 Å and 6 Ca at 3.27 to 3.51 Å", "Rh": "1 Mg at 2.64 Å and 7 Ca at 2.87 to 3.06 Å"}, "shortest_distances_of_other_pairs_Å": {"Rh–Rh": 3.64}, "lowest_mixture_of_other_formulas": [{"formula": "Ca5Rh", "space_group": "Pnma", "share_of_atoms": 0.6, "formation_energy_eV_per_atom": -0.215, "structure_is_from": "the Materials Project"}, {"formula": "CaMg2Rh", "space_group": "Pnma", "share_of_atoms": 0.4, "formation_energy_eV_per_atom": -0.385, "structure_is_by_analogy": true}], "energy_above_that_mixture_meV_per_atom": 77}, "structure": {"cell": {"a": 12.653, "b": 5.188, "c": 8.836, "beta": 95.22}, "sites": [["Ca", "4i", 0.1121, 0, 0.3627], ["Ca", "4i", 0.1517, 0, 0.9132], ["Ca", "4i", 0.366, 0, 0.3664], ["Mg", "4i", 0.4211, 0, 0.8624], ["Rh", "4i", 0.2635, 0, 0.6452]], "relaxed_in": "r²SCAN", "before_relaxation": {"source": "a calculated one from the Alexandria database", "space_group": "C2/m", "cell": {"a": 12.576, "b": 5.206, "c": 8.858, "beta": 95.11}, "sites": [["Ca", "4i", 0.1101, 0, 0.3614], ["Ca", "4i", 0.1505, 0, 0.9163], ["Ca", "4i", 0.3674, 0, 0.3643], ["Mg", "4i", 0.4211, 0, 0.8638], ["Rh", "4i", 0.262, 0, 0.6443]]}}, "notes_on_the_results": {"notes": ["No moments survive from a start with parallel spins."]}, "run_times": {"relaxation_and_ground_state": ["The learned potential PET-MAD, first guess at the structure, which DFT may not use (10 atoms): 14 s on 4 vCPUs (AMD EPYC).", "r²SCAN single point, 2 runs (10 atoms): 12 s (108 k-points, light settings) and 14 s (30 k-points, spin-polarised) on 4 vCPUs (AMD EPYC).", "r²SCAN single point, 2 runs (10 atoms): 10 s (108 k-points, spin-polarised, light settings) and 13 s (300 k-points) on 16 vCPUs (AMD EPYC).", "r²SCAN relaxation (10 atoms, 162 k-points, 5 steps): 18 s on 16 vCPUs (AMD EPYC).", "r²SCAN single point with band energies (10 atoms, 192 k-points, bands at 236 k-points): 17 s on 16 vCPUs (AMD EPYC).", "Together these used 18 vCPU-minutes."]}}